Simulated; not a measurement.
{"formula": "Nb2O5", "space_group": "C2/m", "property": "core-level shift in X-ray photoemission", "of": {"line": "O 1s", "reference": "IrO₂, in space group 136"}, "method": {"name": "r²SCAN without spin–orbit coupling, with a core electron taken out of one atom in a supercell of 63 atoms, and the valence electrons relaxed (ΔSCF). Our own script subtracts the reference crystal's result", "program": "VASP 6.6.1, with our DFT code and pydefect 0.10.1 for a charged supercell's images", "known_error": "In our tests on 16 lines of oxides with a gap, 11 shifts were 0.4 to 1.5 eV above the measured ones, by 1.1 on average, and the others, which were Ti's and those of the narrow-gap Bi₂O₂Se, were up to 0.8 below them."}, "notes": ["The hole leaves the supercell charged. The screening part includes a correction of +0.46 eV for its periodic images, with the electrons' permittivity of 4.6 to 4.9 that our DFT code gives in r²SCAN.", "Counted from the valence band's top, as the known error's measurements of such crystals are too, a shift tells as much of that top as of the atom's charge. Counted from the Fermi level, as most spectra are, the line would lie higher by up to that top's real distance from the conduction band. The top is r²SCAN's, whose error differs between kinds of state, so a small shift between two crystals with unlike tops may be the functional's.", "The sites of O are numbered as the structure lists them, and a value without a site is the mean over its atoms.", "A positive shift is a higher binding energy than the reference's. The initial-state part is from the level's depth in the ground state, and the screening part is positive where the hole is screened less well than in the reference. Satellites, vibrations and surfaces are left out.", "The level's depth is from the crystal's own cell, and the screening part from two runs of the supercell with the same settings, with the hole and without. There the hole's atom is a species of its own, and the others may have softer PAW files.", "The reference was calculated at its measured structure.", "The remaining notes are on the crystal's structure and ground state.", "The gap in r²SCAN is typically 20 to 30% too narrow, by our tests."], "caution": "The crystal's structure or ground state is in some doubt; see the notes after the results.", "structure": {"cell": {"a": 12.895, "b": 3.824, "c": 3.983, "beta": 90.7}, "sites": [["Nb", "4i", 0.1464, 0, 0.0665], ["O", "2a", 0, 0, 0], ["O", "4i", 0.1488, 0, 0.5121], ["O", "4i", 0.3152, 0, 0.996]], "relaxed_in": "r²SCAN", "starting_structure": "a calculated one from the Materials Project"}, "values": {"binding_energy_from_the_valence_band_top_eV": 528.13, "binding_energy_shift_eV": -1.87, "initial_state_part_eV": -3.13, "screening_part_eV": 1.26, "binding_energy_from_the_valence_band_top_by_site_eV": {"O1": 528.34, "O2": 527.76, "O3": 528.4}, "binding_energy_shift_by_site_eV": {"O1": -1.66, "O2": -2.24, "O3": -1.6}, "initial_state_part_by_site_eV": {"O1": -2.96, "O2": -3.4, "O3": -2.95}, "screening_part_by_site_eV": {"O1": 1.29, "O2": 1.17, "O3": 1.35}, "counted_from": "the valence band's top", "reference_counted_from": "the Fermi level"}, "ground_state": {"method": "r²SCAN", "program": "our DFT code", "energy_above_hull_meV_per_atom": 8, "magnetic_order": "none"}, "notes_on_the_results": {"notes": ["The remaining notes are on the crystal's structure and ground state.", "The crystal lies 8 meV per atom above another structure of this formula, a measured one (COD 1528678) in space group C2/c."]}, "run_times": {"this_property": ["Our DFT code, r²SCAN DFPT permittivity and Born charges with their ground state (7 atoms, 192 k-points): 26 s on 16 vCPUs (AMD EPYC).", "pydefect, image-charge correction: 2 s on 4 vCPUs (Intel Xeon).", "Its runs, timed or not, include those on its reference."]}}